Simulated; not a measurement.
{"formula": "Li6CrBr8", "space_group": "I4/mmm", "property": "band gap", "method": {"name": "HSE06, without phonons or spin–orbit coupling", "program": "dft", "known_error": "In our tests on 44 magnetic insulators of 3d metals, HSE06 missed the measured gap, mostly an edge of absorption, by 0.7 eV on average, and was usually too wide."}, "notes": ["The least direct gap is taken within one spin.", "Excitations within a partly filled d shell can absorb light far below this gap.", "Coordinates of k are in the reciprocal axes of the conventional cell.", "The remaining notes are on the crystal's structure and ground state.", "r²SCAN+U can choose the wrong magnetic order, or give one to a crystal that really has none.", "With a U, an order of the d orbitals can distort a crystal far more than it really does."], "structure": {"cell": {"a": 7.68, "c": 11.227}, "sites": [["Li", "4c", 0, 0.5, 0], ["Li", "8f", 0.25, 0.25, 0.25], ["Cr", "2a", 0, 0, 0], ["Br", "4d", 0, 0.5, 0.25], ["Br", "4e", 0, 0, 0.257], ["Br", "8h", 0.2379, 0.2379, 0]], "relaxed_in": "r²SCAN+U (U = 1 eV on Cr)", "starting_structure": "a calculated one from the Alexandria database"}, "values": {"band_gap_eV": 2.57, "gap_type": "indirect", "valence_top_at": "Γ", "conduction_bottom_at": "zone-boundary point k = (0.5, 0.5, 0.5)", "least_direct_gap_eV": 2.73, "least_direct_gap_at": "zone-boundary point k = (0.5, 0.5, 0.5)", "sizes_of_the_largest_moments_within_atomic_spheres_μB": {"Cr": 3.59}}, "ground_state": {"method": "r²SCAN+U", "program": "dft", "energy_above_hull_meV_per_atom": 12, "band_gap_eV": 1.04, "magnetic_order": "ferromagnetic"}, "notes_on_the_results": {"notes": ["Both edges belong to the majority spin.", "The remaining notes are on the crystal's structure and ground state.", "The crystal's relaxation began in space group Fm-3m with 15 atoms in the primitive cell, and didn't keep that symmetry."]}, "run_times": {"this_property": ["HSE06 single point with band energies (15 atoms, 3×3×3 k-mesh, bands at 4 k-points, spin-polarised): 28 s on 16 vCPUs (Intel Xeon)."]}}